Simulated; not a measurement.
{"material": "amorphous Sm₀.₇Si₀.₃O₁.₆₅ on GaN", "family": "amorphous insulators on GaN and silicon carbide", "design": {"channel": "GaN", "host": "Sm", "guest": "Si", "share": 0.3, "nitrogen": 0}, "what": "one periodic stack of amorphous Sm₀.₇Si₀.₃O₁.₆₅ and GaN(0001), with two interfaces", "formula": "Ga120Sm28H18N120O75Si12", "method": "Quenched from the melt with the learned potential PET-MAD, and partly relaxed in r²SCAN (our DFT code) with the channel's inner planes held. The barriers use this stack's line-up, HSE06 edges for the channel, and dielectric-dependent PBE0 edges for the vibrating glass. The channel is two mirrored halves, whose backs are capped with hydrogen and face each other across a gap.", "check_against_measurements": {"summary": "Barriers for holes were compared with 18 photoemission values from three groups, mostly of simple oxides on GaN. A change of insulator within one group's values was 0.63 eV off, against 1.03 eV for predicting no change, but among the metal oxides alone it was hardly better than predicting no change. Barriers for electrons failed the same check (1.6 eV off, no better than no change), and oxynitrides, the interface's own dipole and the other properties are unchecked.", "properties": {"barrier for holes": {"bar": "missed, with an error in a change of 0.63 eV, where 0.5 was allowed and predicting no change gives 1.03", "least_change_taken_as_resolved": "0.65 eV"}}, "failed": {"barrier for electrons": "an error in a change of 1.63 eV, against a bar of 0.50 and 1.60 for predicting no change"}}, "known_limit": "Against 12 measured cases on GaN and SiC, ten of this method's conduction edges were within about 0.8 eV, as often high as low. MgO's was about 3 eV too low, and that of an oxide of Al and Ti 1.5 eV too high. So a change in the barrier for electrons between insulators was no better than predicting none. Where our DFT code holds a lanthanide's 4f shell in the core, it uses pslibrary's PAW files with an added f projector. That projector was set by agreement with VASP, so a repeat in VASP isn't wholly independent.", "caveats": ["The learned potential treated Sm as Y. DFT has Sm with its 4f shell in the core, so the edges leave out any 4f levels.", "By our own rule, a cell is partly crystallised if its cations' strongest Bragg peak is over half a perfect crystal's. Glassy ones have 0.15 to 0.4 of it, and some lie between.", "The hybrid's gaps of these glasses can miss those of real films by about 2 eV either way. Silica's is 9.9 eV against a measured 8.9 (Afanas'ev and Stesmans, 2000), and MgO's barriers on GaN are 2.3 eV for holes and 0.1 for electrons, against a measured 1.2 and 2.8 (Supardan and colleagues, 2019)."], "quench_ps": 13.8, "partly_crystallised": false, "strongest_bragg_peak_of_the_cations": 0.265, "barriers_ev": {"electrons": 1.851, "holes": 1.098}, "r2scan_gap_at_one_k_point_ev": 2.152, "largest_force_left_ev_angstrom": 0.102, "structure_from_learned_potential": {"lattice_angstrom": [[9.567, 5.524, 0.0], [-9.567, 5.524, 0.0], [0.0, 0.0, 45.638]], "sites_fractional": [["Ga", 0.0077, 0.5061, 0.6192], ["Ga", 0.1711, 0.8383, 0.6142], ["Ga", 0.0019, 0.9988, 0.615], ["Ga", 0.1645, 0.3304, 0.6168], ["Ga", 0.334, 0.6679, 0.6123], ["Ga", 0.3377, 0.1716, 0.6162], ["Ga", 0.5039, 0.5001, 0.6179], ["Ga", 0.6704, 0.8326, 0.6138], ["Ga", 0.5056, 0.999, 0.6123], ["Ga", 0.6696, 0.3332, 0.6153], ["Ga", 0.8377, 0.6695, 0.6149], ["Ga", 0.8388, 0.1685, 0.6092], ["N", 0.1684, 0.6704, 0.6005], ["N", 0.3409, 0.0059, 0.6009], ["N", 0.1681, 0.1669, 0.6016], ["N", 0.3336, 0.4966, 0.6029], ["N", 0.5038, 0.833, 0.599], ["N", 0.5042, 0.3359, 0.6012], ["N", 0.6676, 0.6646, 0.6012], ["N", 0.8363, 0.9972, 0.5995], ["N", 0.6692, 0.1676, 0.5999], ["N", 0.8389, 0.5011, 0.6022], ["N", 0.0024, 0.8357, 0.6004], ["N", 0.007, 0.3409, 0.6006], ["Ga", 0.1659, 0.6667, 0.5581], ["Ga", 0.334, 0.0011, 0.558], ["Ga", 0.1668, 0.1668, 0.5585], ["Ga", 0.3337, 0.4985, 0.5588], ["Ga", 0.5008, 0.8335, 0.557], ["Ga", 0.5005, 0.3339, 0.5586], ["Ga", 0.6663, 0.6655, 0.5584], ["Ga", 0.8338, 0.9983, 0.5571], ["Ga", 0.6663, 0.1674, 0.5572], ["Ga", 0.8348, 0.5001, 0.559], ["Ga", 0.0, 0.8336, 0.5579], ["Ga", 0.003, 0.3369, 0.558], ["N", 0.0, 0.5, 0.5439], ["N", 0.1667, 0.8333, 0.5439], ["N", 0.0, 0.0, 0.5439], ["N", 0.1667, 0.3333, 0.5439], ["N", 0.3333, 0.6667, 0.5439], ["N", 0.3333, 0.1667, 0.5439], ["N", 0.5, 0.5, 0.5439], ["N", 0.6667, 0.8333, 0.5439], ["N", 0.5, 0.0, 0.5439], ["N", 0.6667, 0.3333, 0.5439], ["N", 0.8333, 0.6667, 0.5439], ["N", 0.8333, 0.1667, 0.5439], ["Ga", 0.0, 0.5, 0.501], ["Ga", 0.1667, 0.8333, 0.501], ["Ga", 0.0, 0.0, 0.501], ["Ga", 0.1667, 0.3333, 0.501], ["Ga", 0.3333, 0.6667, 0.501], ["Ga", 0.3333, 0.1667, 0.501], ["Ga", 0.5, 0.5, 0.501], ["Ga", 0.6667, 0.8333, 0.501], ["Ga", 0.5, 0.0, 0.501], ["Ga", 0.6667, 0.3333, 0.501], ["Ga", 0.8333, 0.6667, 0.501], ["Ga", 0.8333, 0.1667, 0.501], ["N", 0.1667, 0.6667, 0.4869], ["N", 0.3333, 1.0, 0.4869], ["N", 0.1667, 0.1667, 0.4869], ["N", 0.3333, 0.5, 0.4869], ["N", 0.5, 0.8333, 0.4869], ["N", 0.5, 0.3333, 0.4869], ["N", 0.6667, 0.6667, 0.4869], ["N", 0.8333, 1.0, 0.4869], ["N", 0.6667, 0.1667, 0.4869], ["N", 0.8333, 0.5, 0.4869], ["N", 0.0, 0.8333, 0.4869], ["N", 1.0, 0.3333, 0.4869], ["Ga", 0.1667, 0.6667, 0.4441], ["Ga", 0.3333, 1.0, 0.4441], ["Ga", 0.1667, 0.1667, 0.4441], ["Ga", 0.3333, 0.5, 0.4441], ["Ga", 0.5, 0.8333, 0.4441], ["Ga", 0.5, 0.3333, 0.4441], ["Ga", 0.6667, 0.6667, 0.4441], ["Ga", 0.8333, 1.0, 0.4441], ["Ga", 0.6667, 0.1667, 0.4441], ["Ga", 0.8333, 0.5, 0.4441], ["Ga", 0.0, 0.8333, 0.4441], ["Ga", 1.0, 0.3333, 0.4441], ["N", 0.0, 0.5, 0.43], ["N", 0.1667, 0.8333, 0.43], ["N", 0.0, 0.0, 0.43], ["N", 0.1667, 0.3333, 0.43], ["N", 0.3333, 0.6667, 0.43], ["N", 0.3333, 0.1667, 0.43], ["N", 0.5, 0.5, 0.43], ["N", 0.6667, 0.8333, 0.43], ["N", 0.5, 0.0, 0.43], ["N", 0.6667, 0.3333, 0.43], ["N", 0.8333, 0.6667, 0.43], ["N", 0.8333, 0.1667, 0.43], ["Ga", 0.0, 0.5, 0.3872], ["Ga", 0.1667, 0.8333, 0.3872], ["Ga", 0.0, 0.0, 0.3872], ["Ga", 0.1667, 0.3333, 0.3872], ["Ga", 0.3333, 0.6667, 0.3872], ["Ga", 0.3333, 0.1667, 0.3872], ["Ga", 0.5, 0.5, 0.3872], ["Ga", 0.6667, 0.8333, 0.3872], ["Ga", 0.5, 0.0, 0.3872], ["Ga", 0.6667, 0.3333, 0.3872], ["Ga", 0.8333, 0.6667, 0.3872], ["Ga", 0.8333, 0.1667, 0.3872], ["N", 0.1667, 0.6667, 0.3731], ["N", 0.3333, 1.0, 0.3731], ["N", 0.1667, 0.1667, 0.3731], ["N", 0.3333, 0.5, 0.3731], ["N", 0.5, 0.8333, 0.3731], ["N", 0.5, 0.3333, 0.3731], ["N", 0.6667, 0.6667, 0.3731], ["N", 0.8333, 1.0, 0.3731], ["N", 0.6667, 0.1667, 0.3731], ["N", 0.8333, 0.5, 0.3731], ["N", 0.0, 0.8333, 0.3731], ["N", 1.0, 0.3333, 0.3731], ["H", 0.3333, 1.0, 0.3508], ["H", 0.1667, 0.1667, 0.3508], ["H", 0.3333, 0.5, 0.3508], ["H", 0.5, 0.8333, 0.3508], ["H", 0.6667, 0.6667, 0.3508], ["H", 0.6667, 0.1667, 0.3508], ["H", 0.8333, 0.5, 0.3508], ["H", 0.0, 0.8333, 0.3508], ["H", 1.0, 0.3333, 0.3508], ["Ga", 0.0042, 0.5044, 0.0016], ["Ga", 0.1733, 0.8307, 0.0005], ["Ga", 0.9988, 0.0022, 0.9992], ["Ga", 0.1644, 0.3326, 0.0019], ["Ga", 0.3376, 0.6672, 0.0026], ["Ga", 0.3314, 0.1667, 0.9989], ["Ga", 0.4982, 0.4982, 0.0019], ["Ga", 0.6631, 0.8396, 0.0027], ["Ga", 0.5046, 0.0078, 0.0011], ["Ga", 0.6651, 0.3359, 0.9987], ["Ga", 0.8329, 0.673, 0.9972], ["Ga", 0.8358, 0.1741, 0.0003], ["N", 0.171, 0.6668, 0.0154], ["N", 0.3355, 0.0027, 0.0138], ["N", 0.1655, 0.1661, 0.014], ["N", 0.3318, 0.4979, 0.0152], ["N", 0.4979, 0.8388, 0.0156], ["N", 0.4973, 0.332, 0.0144], ["N", 0.6654, 0.6707, 0.0136], ["N", 0.834, 0.0048, 0.0139], ["N", 0.6699, 0.1732, 0.0144], ["N", 0.8344, 0.5056, 0.0123], ["N", 0.0033, 0.8348, 0.0126], ["N", 0.0011, 0.3368, 0.0158], ["Ga", 0.1671, 0.6667, 0.0577], ["Ga", 0.3337, 0.0006, 0.0567], ["Ga", 0.1668, 0.1662, 0.0567], ["Ga", 0.333, 0.4993, 0.0577], ["Ga", 0.4997, 0.8344, 0.0579], ["Ga", 0.4994, 0.3323, 0.0569], ["Ga", 0.6672, 0.6669, 0.0568], ["Ga", 0.8344, 0.0015, 0.0569], ["Ga", 0.6676, 0.168, 0.0569], ["Ga", 0.833, 0.5008, 0.056], ["Ga", 0.0002, 0.8332, 0.056], ["Ga", 0.0001, 0.3337, 0.0576], ["N", 0.0, 0.5, 0.0709], ["N", 0.1667, 0.8333, 0.0709], ["N", 0.0, 0.0, 0.0709], ["N", 0.1667, 0.3333, 0.0709], ["N", 0.3333, 0.6667, 0.0709], ["N", 0.3333, 0.1667, 0.0709], ["N", 0.5, 0.5, 0.0709], ["N", 0.6667, 0.8333, 0.0709], ["N", 0.5, 0.0, 0.0709], ["N", 0.6667, 0.3333, 0.0709], ["N", 0.8333, 0.6667, 0.0709], ["N", 0.8333, 0.1667, 0.0709], ["Ga", 0.0, 0.5, 0.1138], ["Ga", 0.1667, 0.8333, 0.1138], ["Ga", 0.0, 0.0, 0.1138], ["Ga", 0.1667, 0.3333, 0.1138], ["Ga", 0.3333, 0.6667, 0.1138], ["Ga", 0.3333, 0.1667, 0.1138], ["Ga", 0.5, 0.5, 0.1138], ["Ga", 0.6667, 0.8333, 0.1138], ["Ga", 0.5, 0.0, 0.1138], ["Ga", 0.6667, 0.3333, 0.1138], ["Ga", 0.8333, 0.6667, 0.1138], ["Ga", 0.8333, 0.1667, 0.1138], ["N", 0.1667, 0.6667, 0.1278], ["N", 0.3333, 1.0, 0.1278], ["N", 0.1667, 0.1667, 0.1278], ["N", 0.3333, 0.5, 0.1278], ["N", 0.5, 0.8333, 0.1278], ["N", 0.5, 0.3333, 0.1278], ["N", 0.6667, 0.6667, 0.1278], ["N", 0.8333, 1.0, 0.1278], ["N", 0.6667, 0.1667, 0.1278], ["N", 0.8333, 0.5, 0.1278], ["N", 0.0, 0.8333, 0.1278], ["N", 1.0, 0.3333, 0.1278], ["Ga", 0.1667, 0.6667, 0.1707], ["Ga", 0.3333, 1.0, 0.1707], ["Ga", 0.1667, 0.1667, 0.1707], ["Ga", 0.3333, 0.5, 0.1707], ["Ga", 0.5, 0.8333, 0.1707], ["Ga", 0.5, 0.3333, 0.1707], ["Ga", 0.6667, 0.6667, 0.1707], ["Ga", 0.8333, 1.0, 0.1707], ["Ga", 0.6667, 0.1667, 0.1707], ["Ga", 0.8333, 0.5, 0.1707], ["Ga", 0.0, 0.8333, 0.1707], ["Ga", 1.0, 0.3333, 0.1707], ["N", 0.0, 0.5, 0.1848], ["N", 0.1667, 0.8333, 0.1848], ["N", 0.0, 0.0, 0.1848], ["N", 0.1667, 0.3333, 0.1848], ["N", 0.3333, 0.6667, 0.1848], ["N", 0.3333, 0.1667, 0.1848], ["N", 0.5, 0.5, 0.1848], ["N", 0.6667, 0.8333, 0.1848], ["N", 0.5, 0.0, 0.1848], ["N", 0.6667, 0.3333, 0.1848], ["N", 0.8333, 0.6667, 0.1848], ["N", 0.8333, 0.1667, 0.1848], ["Ga", 0.0, 0.5, 0.2276], ["Ga", 0.1667, 0.8333, 0.2276], ["Ga", 0.0, 0.0, 0.2276], ["Ga", 0.1667, 0.3333, 0.2276], ["Ga", 0.3333, 0.6667, 0.2276], ["Ga", 0.3333, 0.1667, 0.2276], ["Ga", 0.5, 0.5, 0.2276], ["Ga", 0.6667, 0.8333, 0.2276], ["Ga", 0.5, 0.0, 0.2276], ["Ga", 0.6667, 0.3333, 0.2276], ["Ga", 0.8333, 0.6667, 0.2276], ["Ga", 0.8333, 0.1667, 0.2276], ["N", 0.1667, 0.6667, 0.2417], ["N", 0.3333, 1.0, 0.2417], ["N", 0.1667, 0.1667, 0.2417], ["N", 0.3333, 0.5, 0.2417], ["N", 0.5, 0.8333, 0.2417], ["N", 0.5, 0.3333, 0.2417], ["N", 0.6667, 0.6667, 0.2417], ["N", 0.8333, 1.0, 0.2417], ["N", 0.6667, 0.1667, 0.2417], ["N", 0.8333, 0.5, 0.2417], ["N", 0.0, 0.8333, 0.2417], ["N", 1.0, 0.3333, 0.2417], ["H", 0.3333, 1.0, 0.264], ["H", 0.1667, 0.1667, 0.264], ["H", 0.3333, 0.5, 0.264], ["H", 0.5, 0.8333, 0.264], ["H", 0.6667, 0.6667, 0.264], ["H", 0.6667, 0.1667, 0.264], ["H", 0.8333, 0.5, 0.264], ["H", 0.0, 0.8333, 0.264], ["H", 1.0, 0.3333, 0.264], ["O", 0.0628, 0.532, 0.85], ["O", 0.6297, 0.0538, 0.8287], ["Si", 0.104, 0.1482, 0.7782], ["O", 0.8123, 0.6878, 0.9574], ["O", 0.5102, 0.4878, 0.6582], ["Si", 0.3913, 0.1867, 0.7948], ["O", 0.4796, 0.4905, 0.9612], ["Sm", 0.536, 0.6763, 0.7278], ["O", 0.2765, 0.7615, 0.8224], ["O", 0.4465, 0.0671, 0.8803], ["O", 0.5476, 0.1055, 0.7107], ["O", 0.2276, 0.1069, 0.7818], ["O", 0.4399, 0.6158, 0.7721], ["O", 0.0472, 0.5273, 0.6582], ["Si", 0.9789, 0.1497, 0.6668], ["O", 0.1945, 0.8085, 0.9609], ["O", 0.3394, 0.1572, 0.7175], ["O", 0.8519, 0.4975, 0.7606], ["O", 0.9076, 0.1344, 0.6988], ["O", 0.4323, 0.8524, 0.921], ["Sm", 0.5581, 0.5666, 0.8047], ["O", 0.6358, 0.3379, 0.9597], ["Sm", 0.4847, 0.1646, 0.9278], ["O", 0.2384, 0.3194, 0.8772], ["O", 0.6665, 0.9076, 0.755], ["O", 0.2896, 0.5215, 0.8353], ["Si", 0.5753, 0.9363, 0.9399], ["O", 0.7899, 0.6628, 0.7988], ["Si", 0.9726, 0.7359, 0.8848], ["Sm", 0.5445, 0.2991, 0.8628], ["O", 0.4736, 0.3584, 0.9076], ["Sm", 0.681, 0.4999, 0.9285], ["O", 0.9364, 0.8451, 0.9018], ["O", 0.548, 0.4499, 0.7166], ["O", 0.1788, 0.8719, 0.6531], ["Si", 0.2324, 0.6257, 0.8447], ["O", 0.8556, 0.5771, 0.8921], ["Sm", 0.2486, 0.9568, 0.7463], ["O", 0.8709, 0.2113, 0.8561], ["O", 0.5504, 0.4899, 0.849], ["O", 0.9835, 0.9902, 0.9588], ["Sm", 0.8809, 0.3868, 0.8835], ["Sm", 0.4136, 0.5302, 0.8751], ["O", 0.9185, 0.6242, 0.7113], ["O", 0.6452, 0.8716, 0.9626], ["Sm", 0.5235, 0.9314, 0.8738], ["Sm", 0.3666, 0.0284, 0.6802], ["O", 0.1336, 0.287, 0.6592], ["Si", 0.0096, 0.3468, 0.9491], ["Si", 0.9077, 0.487, 0.7278], ["O", 0.6472, 0.8295, 0.654], ["O", 0.231, 0.083, 0.9046], ["Sm", 0.206, 0.6284, 0.6906], ["Sm", 0.1216, 0.9278, 0.9369], ["Sm", 0.2025, 0.0105, 0.8602], ["Sm", 0.7022, 0.5064, 0.6803], ["O", 0.3806, 0.6688, 0.9629], ["Sm", 0.5517, 0.2698, 0.738], ["Sm", 0.198, 0.4442, 0.7573], ["Sm", 0.2566, 0.2796, 0.9234], ["Sm", 0.8689, 0.8658, 0.8239], ["Si", 0.5093, 0.8274, 0.6654], ["O", 0.0496, 0.0589, 0.8436], ["Sm", 0.8732, 0.9931, 0.7356], ["O", 0.3307, 0.7036, 0.8737], ["O", 0.3065, 0.5038, 0.7141], ["O", 0.9886, 0.0105, 0.6574], ["O", 0.3412, 0.1839, 0.6563], ["O", 0.9988, 0.7863, 0.8509], ["O", 0.676, 0.3207, 0.6558], ["O", 0.3606, 0.7016, 0.6523], ["O", 0.8633, 0.281, 0.8007], ["O", 0.0446, 0.5017, 0.9618], ["Si", 0.7694, 0.2072, 0.8291], ["O", 0.479, 0.8013, 0.6998], ["O", 0.8463, 0.685, 0.655], ["O", 0.8591, 0.1641, 0.6487], ["O", 0.6381, 0.7918, 0.824], ["O", 0.0369, 0.9184, 0.7312], ["O", 0.3184, 0.5171, 0.9198], ["O", 0.0529, 0.4876, 0.7277], ["O", 0.3089, 0.1432, 0.9586], ["O", 0.5841, 0.6693, 0.9193], ["O", 0.7617, 0.7606, 0.7242], ["O", 0.025, 0.3774, 0.9144], ["Sm", 0.5415, 0.8755, 0.7902], ["O", 0.6786, 0.3075, 0.9021], ["Sm", 0.2209, 0.6707, 0.9272], ["Sm", 0.8911, 0.7213, 0.7542], ["O", 0.9543, 0.0031, 0.7843], ["O", 0.4861, 0.349, 0.7856], ["O", 0.7707, 0.3589, 0.713], ["O", 0.5434, 0.039, 0.9602], ["O", 0.6862, 0.9867, 0.9124], ["Sm", 0.0153, 0.8282, 0.6841], ["Si", 0.2056, 0.7273, 0.7883], ["Si", 0.4494, 0.5967, 0.942], ["O", 0.5234, 0.9817, 0.6549], ["O", 0.1223, 0.5578, 0.7879], ["O", 0.09, 0.2061, 0.7466], ["O", 0.3753, 0.1607, 0.83], ["O", 0.1215, 0.773, 0.9005], ["O", 0.2173, 0.8343, 0.7067], ["Sm", 0.9083, 0.4997, 0.8061], ["O", 0.3348, 0.8138, 0.767], ["O", 0.4513, 0.1046, 0.7756], ["Sm", 0.094, 0.277, 0.8428], ["O", 0.0921, 0.7771, 0.7825], ["Sm", 0.7246, 0.1843, 0.6831], ["Sm", 0.7968, 0.8644, 0.9315], ["Sm", 0.3435, 0.3385, 0.6889], ["O", 0.8639, 0.2193, 0.9609], ["O", 0.137, 0.32, 0.9609], ["O", 0.1572, 0.2883, 0.7977], ["O", 0.7415, 0.339, 0.84]]}, "structure_after_r2scan": {"lattice_angstrom": [[9.567, 5.524, 0.0], [-9.567, 5.524, 0.0], [0.0, 0.0, 45.638]], "sites_fractional": [["Ga", 0.0022, 0.5012, 0.6178], ["Ga", 0.1686, 0.834, 0.6144], ["Ga", 0.0004, 0.9987, 0.6139], ["Ga", 0.1634, 0.3303, 0.6152], ["Ga", 0.3324, 0.6668, 0.6115], ["Ga", 0.334, 0.1693, 0.616], ["Ga", 0.5001, 0.4978, 0.6173], ["Ga", 0.668, 0.8304, 0.6134], ["Ga", 0.5042, 0.9983, 0.6116], ["Ga", 0.6665, 0.3321, 0.6146], ["Ga", 0.8359, 0.6683, 0.614], ["Ga", 0.8364, 0.1661, 0.608], ["N", 0.1654, 0.6665, 0.6002], ["N", 0.3379, 0.0032, 0.6009], ["N", 0.1664, 0.1662, 0.6007], ["N", 0.3322, 0.4963, 0.602], ["N", 0.5023, 0.8321, 0.5985], ["N", 0.5005, 0.3336, 0.6009], ["N", 0.665, 0.6627, 0.6008], ["N", 0.8337, 0.9943, 0.5989], ["N", 0.6678, 0.167, 0.5994], ["N", 0.8354, 0.4995, 0.6014], ["N", 0.0021, 0.8353, 0.6002], ["N", 0.0044, 0.3382, 0.5997], ["Ga", 0.1654, 0.6663, 0.5579], ["Ga", 0.3334, 0.0008, 0.5582], ["Ga", 0.1669, 0.1668, 0.5581], ["Ga", 0.3336, 0.4986, 0.5585], ["Ga", 0.5006, 0.8333, 0.5567], ["Ga", 0.4999, 0.3336, 0.5585], ["Ga", 0.6659, 0.6653, 0.5583], ["Ga", 0.8334, 0.9977, 0.5568], ["Ga", 0.6659, 0.1674, 0.5569], ["Ga", 0.8343, 0.4999, 0.5587], ["Ga", 0.0002, 0.8336, 0.5578], ["Ga", 0.0027, 0.3366, 0.5575], ["N", 0.0, 0.5, 0.5439], ["N", 0.1667, 0.8333, 0.5439], ["N", 0.0, 0.0, 0.5439], ["N", 0.1667, 0.3333, 0.5439], ["N", 0.3333, 0.6667, 0.5439], ["N", 0.3333, 0.1667, 0.5439], ["N", 0.5, 0.5, 0.5439], ["N", 0.6667, 0.8333, 0.5439], ["N", 0.5, 0.0, 0.5439], ["N", 0.6667, 0.3333, 0.5439], ["N", 0.8333, 0.6667, 0.5439], ["N", 0.8333, 0.1667, 0.5439], ["Ga", 0.0, 0.5, 0.501], ["Ga", 0.1667, 0.8333, 0.501], ["Ga", 0.0, 0.0, 0.501], ["Ga", 0.1667, 0.3333, 0.501], ["Ga", 0.3333, 0.6667, 0.501], ["Ga", 0.3333, 0.1667, 0.501], ["Ga", 0.5, 0.5, 0.501], ["Ga", 0.6667, 0.8333, 0.501], ["Ga", 0.5, 0.0, 0.501], ["Ga", 0.6667, 0.3333, 0.501], ["Ga", 0.8333, 0.6667, 0.501], ["Ga", 0.8333, 0.1667, 0.501], ["N", 0.1667, 0.6667, 0.4869], ["N", 0.3333, 1.0, 0.4869], ["N", 0.1667, 0.1667, 0.4869], ["N", 0.3333, 0.5, 0.4869], ["N", 0.5, 0.8333, 0.4869], ["N", 0.5, 0.3333, 0.4869], ["N", 0.6667, 0.6667, 0.4869], ["N", 0.8333, 1.0, 0.4869], ["N", 0.6667, 0.1667, 0.4869], ["N", 0.8333, 0.5, 0.4869], ["N", 0.0, 0.8333, 0.4869], ["N", 1.0, 0.3333, 0.4869], ["Ga", 0.1667, 0.6667, 0.4441], ["Ga", 0.3333, 1.0, 0.4441], ["Ga", 0.1667, 0.1667, 0.4441], ["Ga", 0.3333, 0.5, 0.4441], ["Ga", 0.5, 0.8333, 0.4441], ["Ga", 0.5, 0.3333, 0.4441], ["Ga", 0.6667, 0.6667, 0.4441], ["Ga", 0.8333, 1.0, 0.4441], ["Ga", 0.6667, 0.1667, 0.4441], ["Ga", 0.8333, 0.5, 0.4441], ["Ga", 0.0, 0.8333, 0.4441], ["Ga", 1.0, 0.3333, 0.4441], ["N", 0.0, 0.5, 0.43], ["N", 0.1667, 0.8333, 0.43], ["N", 0.0, 0.0, 0.43], ["N", 0.1667, 0.3333, 0.43], ["N", 0.3333, 0.6667, 0.43], ["N", 0.3333, 0.1667, 0.43], ["N", 0.5, 0.5, 0.43], ["N", 0.6667, 0.8333, 0.43], ["N", 0.5, 0.0, 0.43], ["N", 0.6667, 0.3333, 0.43], ["N", 0.8333, 0.6667, 0.43], ["N", 0.8333, 0.1667, 0.43], ["Ga", 0.0, 0.5, 0.3872], ["Ga", 0.1667, 0.8333, 0.3872], ["Ga", 0.0, 0.0, 0.3872], ["Ga", 0.1667, 0.3333, 0.3872], ["Ga", 0.3333, 0.6667, 0.3872], ["Ga", 0.3333, 0.1667, 0.3872], ["Ga", 0.5, 0.5, 0.3872], ["Ga", 0.6667, 0.8333, 0.3872], ["Ga", 0.5, 0.0, 0.3872], ["Ga", 0.6667, 0.3333, 0.3872], ["Ga", 0.8333, 0.6667, 0.3872], ["Ga", 0.8333, 0.1667, 0.3872], ["N", 0.1667, 0.6667, 0.3731], ["N", 0.3333, 1.0, 0.3731], ["N", 0.1667, 0.1667, 0.3731], ["N", 0.3333, 0.5, 0.3731], ["N", 0.5, 0.8333, 0.3731], ["N", 0.5, 0.3333, 0.3731], ["N", 0.6667, 0.6667, 0.3731], ["N", 0.8333, 1.0, 0.3731], ["N", 0.6667, 0.1667, 0.3731], ["N", 0.8333, 0.5, 0.3731], ["N", 0.0, 0.8333, 0.3731], ["N", 1.0, 0.3333, 0.3731], ["H", 0.3333, 1.0, 0.3508], ["H", 0.1667, 0.1667, 0.3508], ["H", 0.3333, 0.5, 0.3508], ["H", 0.5, 0.8333, 0.3508], ["H", 0.6667, 0.6667, 0.3508], ["H", 0.6667, 0.1667, 0.3508], ["H", 0.8333, 0.5, 0.3508], ["H", 0.0, 0.8333, 0.3508], ["H", 1.0, 0.3333, 0.3508], ["Ga", 0.0011, 0.5001, 0.9999], ["Ga", 0.1746, 0.8293, 0.0006], ["Ga", 0.9982, 0.005, 0.9986], ["Ga", 0.1645, 0.3321, 0.0039], ["Ga", 0.3366, 0.6657, 0.0028], ["Ga", 0.3278, 0.1633, 0.9992], ["Ga", 0.4979, 0.4966, 0.003], ["Ga", 0.6618, 0.837, 0.0025], ["Ga", 0.5037, 0.0054, 0.0025], ["Ga", 0.6619, 0.3319, 0.9993], ["Ga", 0.8345, 0.6736, 0.9967], ["Ga", 0.8324, 0.1702, 0.0015], ["N", 0.1675, 0.6618, 0.0149], ["N", 0.3346, 0.0004, 0.0144], ["N", 0.1637, 0.1645, 0.0148], ["N", 0.3326, 0.4982, 0.0159], ["N", 0.4972, 0.8361, 0.0161], ["N", 0.4946, 0.3291, 0.0148], ["N", 0.6669, 0.6698, 0.0135], ["N", 0.8321, 0.0017, 0.0143], ["N", 0.6686, 0.1714, 0.0154], ["N", 0.8338, 0.5044, 0.0117], ["N", 0.005, 0.8369, 0.0119], ["N", 0.9987, 0.3359, 0.016], ["Ga", 0.1662, 0.6656, 0.0573], ["Ga", 0.3334, 0.0005, 0.0569], ["Ga", 0.1664, 0.1655, 0.0571], ["Ga", 0.3332, 0.4996, 0.058], ["Ga", 0.4997, 0.8341, 0.0581], ["Ga", 0.499, 0.3317, 0.057], ["Ga", 0.6677, 0.6673, 0.0567], ["Ga", 0.8342, 0.0009, 0.057], ["Ga", 0.6674, 0.168, 0.0574], ["Ga", 0.8333, 0.5008, 0.0556], ["Ga", 0.0004, 0.8338, 0.0556], ["Ga", 0.9995, 0.3341, 0.0578], ["N", 0.0, 0.5, 0.0709], ["N", 0.1667, 0.8333, 0.0709], ["N", 0.0, 0.0, 0.0709], ["N", 0.1667, 0.3333, 0.0709], ["N", 0.3333, 0.6667, 0.0709], ["N", 0.3333, 0.1667, 0.0709], ["N", 0.5, 0.5, 0.0709], ["N", 0.6667, 0.8333, 0.0709], ["N", 0.5, 0.0, 0.0709], ["N", 0.6667, 0.3333, 0.0709], ["N", 0.8333, 0.6667, 0.0709], ["N", 0.8333, 0.1667, 0.0709], ["Ga", 0.0, 0.5, 0.1138], ["Ga", 0.1667, 0.8333, 0.1138], ["Ga", 0.0, 0.0, 0.1138], ["Ga", 0.1667, 0.3333, 0.1138], ["Ga", 0.3333, 0.6667, 0.1138], ["Ga", 0.3333, 0.1667, 0.1138], ["Ga", 0.5, 0.5, 0.1138], ["Ga", 0.6667, 0.8333, 0.1138], ["Ga", 0.5, 0.0, 0.1138], ["Ga", 0.6667, 0.3333, 0.1138], ["Ga", 0.8333, 0.6667, 0.1138], ["Ga", 0.8333, 0.1667, 0.1138], ["N", 0.1667, 0.6667, 0.1278], ["N", 0.3333, 1.0, 0.1278], ["N", 0.1667, 0.1667, 0.1278], ["N", 0.3333, 0.5, 0.1278], ["N", 0.5, 0.8333, 0.1278], ["N", 0.5, 0.3333, 0.1278], ["N", 0.6667, 0.6667, 0.1278], ["N", 0.8333, 1.0, 0.1278], ["N", 0.6667, 0.1667, 0.1278], ["N", 0.8333, 0.5, 0.1278], ["N", 0.0, 0.8333, 0.1278], ["N", 1.0, 0.3333, 0.1278], ["Ga", 0.1667, 0.6667, 0.1707], ["Ga", 0.3333, 1.0, 0.1707], ["Ga", 0.1667, 0.1667, 0.1707], ["Ga", 0.3333, 0.5, 0.1707], ["Ga", 0.5, 0.8333, 0.1707], ["Ga", 0.5, 0.3333, 0.1707], ["Ga", 0.6667, 0.6667, 0.1707], ["Ga", 0.8333, 1.0, 0.1707], ["Ga", 0.6667, 0.1667, 0.1707], ["Ga", 0.8333, 0.5, 0.1707], ["Ga", 0.0, 0.8333, 0.1707], ["Ga", 1.0, 0.3333, 0.1707], ["N", 0.0, 0.5, 0.1848], ["N", 0.1667, 0.8333, 0.1848], ["N", 0.0, 0.0, 0.1848], ["N", 0.1667, 0.3333, 0.1848], ["N", 0.3333, 0.6667, 0.1848], ["N", 0.3333, 0.1667, 0.1848], ["N", 0.5, 0.5, 0.1848], ["N", 0.6667, 0.8333, 0.1848], ["N", 0.5, 0.0, 0.1848], ["N", 0.6667, 0.3333, 0.1848], ["N", 0.8333, 0.6667, 0.1848], ["N", 0.8333, 0.1667, 0.1848], ["Ga", 0.0, 0.5, 0.2276], ["Ga", 0.1667, 0.8333, 0.2276], ["Ga", 0.0, 0.0, 0.2276], ["Ga", 0.1667, 0.3333, 0.2276], ["Ga", 0.3333, 0.6667, 0.2276], ["Ga", 0.3333, 0.1667, 0.2276], ["Ga", 0.5, 0.5, 0.2276], ["Ga", 0.6667, 0.8333, 0.2276], ["Ga", 0.5, 0.0, 0.2276], ["Ga", 0.6667, 0.3333, 0.2276], ["Ga", 0.8333, 0.6667, 0.2276], ["Ga", 0.8333, 0.1667, 0.2276], ["N", 0.1667, 0.6667, 0.2417], ["N", 0.3333, 1.0, 0.2417], ["N", 0.1667, 0.1667, 0.2417], ["N", 0.3333, 0.5, 0.2417], ["N", 0.5, 0.8333, 0.2417], ["N", 0.5, 0.3333, 0.2417], ["N", 0.6667, 0.6667, 0.2417], ["N", 0.8333, 1.0, 0.2417], ["N", 0.6667, 0.1667, 0.2417], ["N", 0.8333, 0.5, 0.2417], ["N", 0.0, 0.8333, 0.2417], ["N", 1.0, 0.3333, 0.2417], ["H", 0.3333, 1.0, 0.264], ["H", 0.1667, 0.1667, 0.264], ["H", 0.3333, 0.5, 0.264], ["H", 0.5, 0.8333, 0.264], ["H", 0.6667, 0.6667, 0.264], ["H", 0.6667, 0.1667, 0.264], ["H", 0.8333, 0.5, 0.264], ["H", 0.0, 0.8333, 0.264], ["H", 1.0, 0.3333, 0.264], ["O", 0.0587, 0.5003, 0.8541], ["O", 0.6044, 0.0538, 0.8261], ["Si", 0.0921, 0.1431, 0.7796], ["O", 0.8318, 0.698, 0.9563], ["O", 0.4982, 0.4828, 0.6575], ["Si", 0.3764, 0.1747, 0.7964], ["O", 0.4844, 0.4929, 0.9625], ["Sm", 0.5254, 0.6757, 0.7271], ["O", 0.2475, 0.7516, 0.8262], ["O", 0.4233, 0.0413, 0.8786], ["O", 0.5517, 0.1043, 0.7126], ["O", 0.2162, 0.1033, 0.7825], ["O", 0.4186, 0.6141, 0.7721], ["O", 0.0224, 0.5072, 0.6572], ["Si", 0.9809, 0.1544, 0.6651], ["O", 0.1933, 0.8, 0.9611], ["O", 0.3382, 0.1567, 0.7181], ["O", 0.8288, 0.4939, 0.762], ["O", 0.9207, 0.1487, 0.6975], ["O", 0.4285, 0.8541, 0.9214], ["Sm", 0.5215, 0.552, 0.8068], ["O", 0.6271, 0.3234, 0.9607], ["Sm", 0.4558, 0.1324, 0.9279], ["O", 0.2483, 0.3172, 0.8754], ["O", 0.6535, 0.8882, 0.7571], ["O", 0.2987, 0.5297, 0.8337], ["Si", 0.5695, 0.9324, 0.941], ["O", 0.7561, 0.6604, 0.7991], ["Si", 0.9454, 0.6995, 0.8824], ["Sm", 0.5236, 0.2847, 0.8638], ["O", 0.4571, 0.3436, 0.9096], ["Sm", 0.6711, 0.4871, 0.9295], ["O", 0.8942, 0.8054, 0.8952], ["O", 0.5394, 0.4564, 0.7187], ["O", 0.1732, 0.849, 0.6537], ["Si", 0.2219, 0.6119, 0.8463], ["O", 0.8483, 0.5434, 0.8942], ["Sm", 0.2363, 0.951, 0.748], ["O", 0.8406, 0.1742, 0.8542], ["O", 0.5645, 0.4961, 0.8515], ["O", 0.9785, 0.0015, 0.9579], ["Sm", 0.8608, 0.3427, 0.8874], ["Sm", 0.4206, 0.536, 0.877], ["O", 0.9152, 0.6294, 0.7132], ["O", 0.6389, 0.8633, 0.9625], ["Sm", 0.5271, 0.9203, 0.8714], ["Sm", 0.3664, 0.0232, 0.6809], ["O", 0.1326, 0.2918, 0.6569], ["Si", 0.0031, 0.3255, 0.9501], ["Si", 0.8954, 0.4903, 0.7301], ["O", 0.6411, 0.8242, 0.6535], ["O", 0.2094, 0.0556, 0.905], ["Sm", 0.1873, 0.6258, 0.6894], ["Sm", 0.0894, 0.8954, 0.9382], ["Sm", 0.1921, 0.9684, 0.8606], ["Sm", 0.6951, 0.5096, 0.6806], ["O", 0.3758, 0.6653, 0.9632], ["Sm", 0.5528, 0.273, 0.7408], ["Sm", 0.1837, 0.446, 0.7591], ["Sm", 0.2281, 0.2576, 0.923], ["Sm", 0.8432, 0.8556, 0.8285], ["Si", 0.5048, 0.8269, 0.6644], ["O", 0.0388, 0.0374, 0.8467], ["Sm", 0.8638, 0.0002, 0.7353], ["O", 0.3173, 0.6915, 0.8755], ["O", 0.2915, 0.505, 0.7136], ["O", 0.991, 0.0156, 0.6559], ["O", 0.3274, 0.1737, 0.6558], ["O", 0.9586, 0.724, 0.8472], ["O", 0.6645, 0.3179, 0.6548], ["O", 0.3562, 0.7003, 0.6513], ["O", 0.8422, 0.2778, 0.7997], ["O", 0.0268, 0.4827, 0.9586], ["Si", 0.7515, 0.199, 0.8278], ["O", 0.4731, 0.8106, 0.6987], ["O", 0.8421, 0.687, 0.6537], ["O", 0.8558, 0.1577, 0.6472], ["O", 0.6043, 0.7939, 0.8327], ["O", 0.0273, 0.9251, 0.7329], ["O", 0.3096, 0.5058, 0.9217], ["O", 0.0374, 0.4861, 0.7295], ["O", 0.2891, 0.1268, 0.9599], ["O", 0.5735, 0.6662, 0.9199], ["O", 0.7594, 0.7684, 0.7182], ["O", 0.019, 0.3167, 0.9151], ["Sm", 0.5183, 0.8723, 0.7911], ["O", 0.6538, 0.2776, 0.9033], ["Sm", 0.2156, 0.6625, 0.9254], ["Sm", 0.8682, 0.724, 0.7553], ["O", 0.9414, 0.0017, 0.7864], ["O", 0.4734, 0.3383, 0.7882], ["O", 0.764, 0.3669, 0.7128], ["O", 0.5372, 0.0303, 0.9622], ["O", 0.6813, 0.9924, 0.9134], ["Sm", 0.0062, 0.8354, 0.6846], ["Si", 0.1785, 0.718, 0.7921], ["Si", 0.4424, 0.5894, 0.9434], ["O", 0.5249, 0.9824, 0.6533], ["O", 0.0948, 0.5499, 0.7918], ["O", 0.083, 0.204, 0.7479], ["O", 0.3548, 0.1429, 0.8307], ["O", 0.1019, 0.7612, 0.8974], ["O", 0.206, 0.8334, 0.7074], ["Sm", 0.8831, 0.5094, 0.8109], ["O", 0.3047, 0.795, 0.7694], ["O", 0.4393, 0.0938, 0.7775], ["Sm", 0.0814, 0.2619, 0.8448], ["O", 0.0687, 0.7719, 0.786], ["Sm", 0.7288, 0.1922, 0.6826], ["Sm", 0.7938, 0.8723, 0.9286], ["Sm", 0.3299, 0.3334, 0.6902], ["O", 0.8548, 0.2033, 0.9619], ["O", 0.1359, 0.3174, 0.964], ["O", 0.1486, 0.283, 0.7993], ["O", 0.7309, 0.3277, 0.8427]]}, "definitions": "The barrier for holes is the channel's valence edge less the insulator's, and that for electrons is the insulator's conduction edge less the channel's. By our own rule, the glass's valence edge passes over one filled level for every 20 anions, which in oxides usually puts it 0.2 to 0.7 eV under the highest, and with nitrogen can put it further. Its conduction edge passes over up to as many empty levels that are spread over fewer than ten atoms.", "run_times": ["r²SCAN and HSE06 on the channel's crystal in our DFT code (4 atoms): 11 s on 16 vCPUs (Intel Xeon).", "melt, quench and vibrations of the glass with PET-MAD, 6 runs (98 atoms): 965 to 2,039 s each on 4 vCPUs (AMD EPYC, Intel Xeon).", "r²SCAN relaxation of the glass in our DFT code, 6 runs (98 atoms): 148 to 1,023 s each on 16 vCPUs (Intel Xeon).", "levels of the glass in our DFT code, once with HSE06 and twice with dielectric-dependent PBE0, 6 runs (98 atoms): 251 to 638 s each on 16 vCPUs (Intel Xeon).", "melt and quench of the insulator on the channel with PET-MAD, 10 runs (283 atoms): 1,147 to 3,467 s each on 16 vCPUs (AMD EPYC).", "r²SCAN relaxation of the stack in our DFT code, 10 runs (373 atoms): 385 to 1,475 s each on 16 vCPUs (AMD EPYC, Intel Xeon)."]}